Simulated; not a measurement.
{"formula": "EuZnSbF", "space_group": "P4/nmm", "property": "band gap", "method": {"name": "HSE06, without phonons or spin–orbit coupling", "program": "our DFT code", "known_error": "In our tests on three rock-salt chalcogenides of divalent europium, HSE06's gap was 1 to 1.5 eV narrower than the measured one, and we have no test on its other compounds."}, "notes": ["Whether the gap is direct is judged in the zone of the magnetic cell, which is twice as large as the crystal's primitive cell and folds its bands.", "With divalent europium this gap depends on the code: VASP's is usually about 0.3 eV narrower than our DFT code's.", "HSE06 with spin–orbit coupling isn't set up here for magnets.", "Spin–orbit coupling, which is left out, may change this gap.", "The remaining notes are on the crystal's structure and ground state.", "r²SCAN can make the volume of a compound of divalent Eu 5% too small.", "r²SCAN puts europium's filled 4f states too high, so the real gap may be much wider than r²SCAN's.", "r²SCAN can choose the wrong magnetic order, or give one to a crystal that really has none."], "caution": "The crystal's structure or ground state is in some doubt; see the notes after the results.", "structure": {"origin_choice": 2, "cell": {"a": 4.271, "c": 9.325}, "sites": [["Eu", "2c", 0.25, 0.25, 0.3564], ["Zn", "2a", 0.75, 0.25, 0], ["Sb", "2c", 0.25, 0.25, 0.8188], ["F", "2b", 0.75, 0.25, 0.5]], "relaxed_in": "r²SCAN", "starting_structure": "a calculated one from the Open Quantum Materials Database"}, "values": {"band_gap_eV": 0.54, "gap_type": "direct", "least_direct_gap_eV": 0.54, "band_gap_with_spin_orbit_eV": null}, "ground_state": {"method": "r²SCAN", "program": "our DFT code", "energy_above_hull_meV_per_atom": 0, "band_gap_eV": 0.09, "band_gap_with_spin_orbit_eV": 0.0, "magnetic_order": "antiferromagnetic", "kind_of_order_is_decided_in_this_method": false}, "notes_on_the_results": {"notes": ["The remaining notes are on the crystal's structure and ground state.", "Going by its formulas, the lowest mixture of competing phases holds more trivalent Eu than the crystal does. r²SCAN binds that ion too weakly, and so puts the crystal too low against that mixture.", "The magnetic order is undecided, since the lowest states are too close to rank with confidence."]}, "run_times": {"this_property": ["Our DFT code, HSE06 single point with band energies, 2 runs (16 atoms, 32 k-points, spin-polarised): 70 s (bands at 2 k-points) and 89 s (bands at 4 k-points) on 16 vCPUs (AMD EPYC).", "Our DFT code, PBEsol+U single point, 2 runs (16 atoms, 8 k-points, spin-polarised): 10 to 13 s each on 4 vCPUs (AMD EPYC).", "Our DFT code, PBEsol+U search for the lowest filling of the orbitals (16 atoms, 8 k-points, spin-polarised, light settings): 30 s on 4 vCPUs (AMD EPYC).", "Our DFT code, HSE06 single point with band energies (16 atoms, 32 k-points, bands at 2 k-points, spin-polarised): 6.8 min on 16 vCPUs (AMD EPYC).", "Together these used 2.6 vCPU-hours."]}}